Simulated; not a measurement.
{"formula": "Zn2InGa2", "space_group": "I4/mmm", "property": "optical response and colour of a metal", "method": {"name": "r²SCAN", "program": "dft", "known_error": "In our tests on 21 metals, its reflectance near 633 nm missed the measured one by 4 percentage points in the median, but by 19 to 28 in copper, TiN and AuAl₂, and in an earlier test by 38 in VN."}, "notes": ["The spectrum is that of independent particles, without local fields or spin–orbit coupling. The free electrons' damping isn't calculated, but taken as 0.1 eV. The transitions between bands are smeared by 0.1 eV, and their lifetimes, which would smooth peaks and dips, are left out.", "A reflectance is a flat surface's at normal incidence, and the colour is that of its mirror reflection in daylight. They and ε are means over polarisations. The film is free-standing and has that mean ε, and the sunlight is AM1.5G. The sphere is far smaller than the wavelength, and a value for a range is a mean over photon energy.", "The lowest plasmon is taken as the first energy at which ε₁ rises through zero with an ε₂ under 2, or under 5 if that zero is sharp. The strongest peak of energy loss can lie far higher. Over 8 eV ε₁ often grazes zero, so the plasmon can be many eV wide, and another zero could have counted. Its energy hasn't been tested against measurement."], "values": {"unscreened_plasma_energy_of_free_electrons_eV": 8.59, "least_unscreened_plasma_energy_over_polarisations_eV": 6.13, "polarisation_of_plasmon_and_onset": "across c", "lowest_plasmon_eV": 12.49, "interband_onset_eV": null, "reflectance_percent": {"450 nm": 85, "550 nm": 85, "633 nm": 85, "650 nm": 84}, "permittivity_at_633_nm": {"ε1": -45, "ε2": 35}, "interband_ε2": {"0.5 eV": 87, "0.75 eV": 84, "1 eV": 55, "1.25 eV": 49, "1.5 eV": 68, "2 eV": 31, "3 eV": 9.1, "5 eV": 1.9}, "plasmonic_quality_−ε1/ε2_at_633_nm": 1.3, "colour_CIELAB": {"L*": 94, "a*": 0, "b*": 0, "C*": 0}, "sunlight_absorbed_by_an_opaque_piece_percent": 17, "daylight_through_a_10_nm_film_percent": 9, "width_of_hyperbolic_range_eV": 0.0, "absorption_of_a_small_sphere_in_water_um2_per_um3": {"400 to 700 nm": 4.5, "700 to 1350 nm": 1.6}, "mean_interband_ε2_from_800_to_2500_nm": 68}, "structure": {"cell": {"a": 3.952, "c": 11.831}, "sites": [["Zn", "4e", 0, 0, 0.3964], ["In", "2a", 0, 0, 0], ["Ga", "4d", 0, 0.5, 0.25]], "relaxed_in": "r²SCAN", "starting_structure": "a calculated one from the Alexandria database"}, "ground_state": {"method": "r²SCAN", "program": "dft", "energy_above_hull_meV_per_atom": 55, "magnetic_order": "none"}, "notes_on_the_results": {"notes": ["The free electrons' plasma energy is 8.59 eV (9.6 across c and 6.1 along c). The plasmon is given for light polarised across c, where the crystal conducts best. With the transitions between bands, the lowest plasmon lies at 12.49 eV, where that polarisation's ε₁ rises through zero and ε₂, with the free electrons' part, is 0.32.", "Up to 8 eV, the mean ε₂ of the transitions between bands has local peaks of 91 at 0.6 eV and 68 at 1.5 eV. For light polarised across c, the ε₂ of the transitions between bands is already over 1 at 0.3 eV, the lowest energy that is looked at, so no onset is given. A clear window, in which it stays under 1 just above the plasmon, is looked for only where the plasmon lies under 5 eV.", "At 633 nm, depending on the polarisation, it reflects 86% across c and 81% along c, a contrast of 5 points.", "The absorption of a small sphere of it in water has no strong, clear peak between 0.5 and 5 eV, but rises to 59 μm² per μm³ by 5 eV. The sphere's plasmon needs ε₁ near −3.5 and a small ε₂.", "From 1.27 eV to 1.41 eV, ε₁ is negative for one polarisation and positive for another. But to count as hyperbolic it has to be larger in size than ε₂ in both, and no such range is 0.05 eV wide. Within that stretch it comes nearest at 1.33 eV, where ε is −35 + 54i across c and 3.1 + 69i along c."]}, "run_times": {"this_property": ["r²SCAN single point with independent-particle optics (5 atoms, 800 k-points, 400-point k-mesh for the optics, 62 bands, k·p interpolation between the k-points): 47 s on 4 vCPUs (AMD EPYC)."]}}